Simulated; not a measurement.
{"formula": "K2MnV2O7", "space_group": "P-42_1m", "property": "band gap and magnetic moments under pressure", "method": {"name": "r²SCAN+U (U = 1.7 eV on Mn and 1 eV on V), from cells of slightly less and more volume with the shape and atoms relaxed, at 0 K", "program": "dft", "known_error": "In our tests of r²SCAN on nine mostly stiff crystals without moments, the gap's dE/d ln V was on average 1.0 eV from the measured one and its dE/dP 7 meV per GPa, though a soft crystal's error per GPa can be many times that, and those tests say nothing of a magnet's slopes."}, "notes": ["The remaining notes are on the crystal's structure and ground state.", "In our tests on oxides of divalent Mn or Ni, the gap in r²SCAN with a U was mostly too narrow, by up to 1.8 eV.", "r²SCAN+U can choose the wrong magnetic order, or give one to a crystal that really has none."], "structure": {"cell": {"a": 8.607, "c": 5.527}, "sites": [["K", "4e", 0.1612, 0.6612, 0.4904], ["Mn", "2a", 0, 0, 0], ["V", "4e", 0.3597, 0.8597, 0.0566], ["O", "2c", 0, 0.5, 0.8401], ["O", "4e", 0.3549, 0.8549, 0.7582], ["O", "8f", 0.0877, 0.1852, 0.8215]], "relaxed_in": "r²SCAN+U (U = 1.7 eV on Mn and 1 eV on V)", "starting_structure": "a calculated one from the Materials Project"}, "values": {"gap_slope_with_pressure_meV_per_GPa": -53.4, "gap_slope_with_log_volume_eV": 1.96, "least_direct_gap_slope_with_log_volume_eV": 1.89, "log_moment_slope_with_log_volume": 0.04, "hydrostatic_bulk_modulus_GPa": 36.7}, "ground_state": {"method": "r²SCAN+U", "program": "dft", "energy_above_hull_meV_per_atom": 0, "band_gap_eV": 2.45, "magnetic_order": "antiferromagnetic"}, "notes_on_the_results": {"notes": ["With 2% less and more volume (steps of 0.02 in ln V), and the shape and atoms relaxed, in the same magnetic order, the pressure changes by +0.77 and −0.70 GPa, which is a bulk modulus of 36.7 GPa. Each 1% of volume changes a by 0.18% and c by 0.64%.", "The r²SCAN+U gap changes by −40 meV when squeezed and by +39 meV when stretched, so dE/d ln V is 1.96 eV and dE/dP is −53.4 meV per GPa.", "The least direct gap changes by −38 meV when squeezed and by +37 meV when stretched, so its dE/d ln V is 1.89 eV and its dE/dP is −51.5 meV per GPa.", "The integral of the spin density's size, which is 0.41 μB per atom, changes by −0.09% when squeezed and by +0.09% when stretched, so d ln m/d ln V is 0.04."]}, "run_times": {"this_property": ["r²SCAN+U relaxation in a fixed cell, 5 runs (24 atoms, 90 k-points, spin-polarised): from 35 s (1 step) to 1.7 min (7 steps) on 16 vCPUs (AMD EPYC), summing to 5.4 min.", "r²SCAN+U single point with band energies, 3 runs (24 atoms, 90 k-points, bands at 35 k-points, spin-polarised): 48 to 66 s each on 16 vCPUs (AMD EPYC), summing to 2.8 min.", "Together these used 2.2 vCPU-hours."]}}